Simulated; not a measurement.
{"material": "amorphous C₅₁Si₄₉ at 2.027 g/cm³", "family": "covalent amorphous films", "design": {"base": "C", "second": "Si", "second_percent": 49, "third": null, "third_percent": 0, "fourth": null, "fourth_percent": 0, "packing": 78}, "method": "VASP, version 6.6.1. Learned potentials (NEP89, and with Si also a NEP fitted to PBEsol) cool six melts of 100 to 155 atoms at the design's density, with springs that keep H₂, N₂ and O₂ from forming, and with Si also keep O from bonding to C or H. Each melt is cooled at four rates, and PET-MAD anneals the lowest in energy of those with no crystallites or stacked layers, so a design can end amorphous only because it was cooled faster. r²SCAN+rVV10 (PAW, one k-point) relaxes each glass's atoms at 0 K, and gives its stresses under strains of 1.5%, in which the potential proposes how the ions follow. Directions in which it slides are pinned, which can raise a modulus and lower κ, and a cell over 1.6 times as stiff as the median is left out. On four cells, r²SCAN gives the spectrum of independent electrons, whose empty bands are raised by HSE06's shift, and a finite field gives ε∞ and the Born charges, for κ. Where those miss their sum rule by over 0.015 e an atom the field is run again, and one that stays over 0.1 is left out. The index is from that ε∞, with the spectrum's dispersion. A cell has no ε∞ where its r²SCAN gap at the field's one k-point is under 0.25 eV, or where ε∞ differs by over 1.4 times between axes, is over 20, or lies far above its own spectrum's sum. Each cell's numbers of atoms are rounded so that it has an even number of electrons. The random starts are fixed, so a design always gives the same cells, and designs a point or two apart often share some.", "check_against_measurements": {"summary": "Against measurements on deposited films, at their measured densities, this method's mean error, and its root-mean-square error in a change, were: Young's modulus 15% high and 31% (9 cases, and 4 with no value); index 31% high and 76% (10 cases, and 7 with no value); dielectric constant κ 4% low and 23% (13 cases, and 1 with no value). Over amorphous materials of all sorts, they were 1% high and 2% for 50 bond lengths, and 1% high and 13% for 53 coordination numbers. The index did no better than predicting no change. No formation energy or thermal conductivity was compared.", "properties": {"Young's modulus": {"bar": "missed, with an error in a change of 31%, against a bar of 22% and 143% for predicting no change", "least_change_taken_as_resolved": "37%"}, "dielectric constant κ": {"bar": "missed, with an error in a change of 23%, against a bar of 15% and 40% for predicting no change", "least_change_taken_as_resolved": "27%"}, "mean bond length": {"bar": "missed, with an error in a change of 2.7% among films, against a bar of 2% and 22% for predicting no change", "least_change_taken_as_resolved": "4%"}, "mean coordination number": {"bar": "missed, with an error in a change of 13% (15% among films), against a bar of 10% and 69% for predicting no change", "least_change_taken_as_resolved": "17%"}}, "failed": {"refractive index": "an error in a change of 76%, against a bar of 3.5% and 18% for predicting no change"}}, "no_result": "Too few cells gave a relaxed glass. At this density 6 of the 6 melts ended with a large hole, or with no network that runs through the cell in all three directions, and are left out.", "run_times": ["melt and quenches on learned NEPs in LAMMPS, and an anneal on PET-MAD-S 1.6, 6 runs (100 atoms): 3,995 to 5,543 s each on 4 vCPUs (AMD EPYC)."]}